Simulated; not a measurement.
{"formula": "LaAg2", "space_group": "Cmcm", "property": "optical response and colour of a metal", "method": {"name": "r²SCAN", "program": "dft", "known_error": "In our tests on 21 metals, its reflectance near 633 nm missed the measured one by 4 percentage points in the median, but by 19 to 28 in copper, TiN and AuAl₂, and in an earlier test by 38 in VN."}, "notes": ["The spectrum is that of independent particles, without local fields or spin–orbit coupling. The free electrons' damping isn't calculated, but taken as 0.1 eV. The transitions between bands are smeared by 0.1 eV, and their lifetimes, which would smooth peaks and dips, are left out.", "A reflectance is a flat surface's at normal incidence, and the colour is that of its mirror reflection in daylight. They and ε are means over polarisations. The film is free-standing and has that mean ε, and the sunlight is AM1.5G. The sphere is far smaller than the wavelength, and a value for a range is a mean over photon energy.", "r²SCAN puts the filled d bands of Ag too high, so any transitions from them begin too low, in a true metal by some tenths of an eV. r²SCAN misplaces the f levels of La, so the transitions from or to them are unreliable.", "The lowest plasmon is taken as the first energy at which ε₁ rises through zero with an ε₂ under 2, or under 5 if that zero is sharp. The strongest peak of energy loss can lie far higher. Over 8 eV ε₁ often grazes zero, so the plasmon can be many eV wide, and another zero could have counted. Its energy hasn't been tested against measurement."], "caution": "The crystal's structure or ground state is in some doubt; see the notes after the results.", "values": {"unscreened_plasma_energy_of_free_electrons_eV": 4.23, "least_unscreened_plasma_energy_over_polarisations_eV": 3.69, "polarisation_of_plasmon_and_onset": "along b", "lowest_plasmon_eV": 10.31, "interband_onset_eV": null, "reflectance_percent": {"450 nm": 57, "550 nm": 58, "633 nm": 59, "650 nm": 60}, "permittivity_at_633_nm": {"ε1": -6.0, "ε2": 17}, "interband_ε2": {"0.5 eV": 20, "0.75 eV": 23, "1 eV": 38, "1.25 eV": 33, "1.5 eV": 28, "2 eV": 17, "3 eV": 7.3, "5 eV": 6.4}, "plasmonic_quality_−ε1/ε2_at_633_nm": 0.35, "colour_CIELAB": {"L*": 81, "a*": 0, "b*": 1, "C*": 1}, "sunlight_absorbed_by_an_opaque_piece_percent": 40, "daylight_through_a_10_nm_film_percent": 27, "width_of_hyperbolic_range_eV": 0.0, "absorption_of_a_small_sphere_in_water_um2_per_um3": {"400 to 700 nm": 23, "700 to 1350 nm": 4.8}, "mean_interband_ε2_from_800_to_2500_nm": 29}, "structure": {"cell": {"a": 10.114, "b": 5.39, "c": 5.125}, "sites": [["La", "4c", 0, 0.2055, 0.25], ["Ag", "8g", 0.1873, 0.6786, 0.25]], "relaxed_in": "r²SCAN", "starting_structure": "a calculated one from the Alexandria database"}, "ground_state": {"method": "r²SCAN", "program": "dft", "energy_above_hull_meV_per_atom": 66, "magnetic_order": "none"}, "notes_on_the_results": {"notes": ["The free electrons' plasma energy is 4.23 eV (3.7 along a, 4.8 along b and 4.2 along c). The plasmon is given for light polarised along b, where the crystal conducts best. That polarisation's ε₁ first rises through zero at 0.92 eV, but with an ε₂ of 23 that is too damped to count as a plasmon. The lowest zero that is sharp, or has little loss, is the plasmon at 10.31 eV.", "Up to 8 eV, the mean ε₂ of the transitions between bands has a local peak of 38 at 1.1 eV. For light polarised along b, the ε₂ of the transitions between bands is already over 1 at 0.3 eV, the lowest energy that is looked at, so no onset is given. A clear window, in which it stays under 1 just above the plasmon, is looked for only where the plasmon lies under 5 eV.", "At 633 nm, depending on the polarisation, it reflects 58% along a, 62% along b and 57% along c, a contrast of 5 points.", "The absorption of a small sphere of it in water has no strong, clear peak between 0.5 and 5 eV, but rises to 60 μm² per μm³ by 5 eV. The sphere's plasmon needs ε₁ near −3.5 and a small ε₂.", "From 3.68 eV to 6.20 eV, ε₁ is negative for one polarisation and positive for another, and that is the widest of several such stretches. But to count as hyperbolic it has to be larger in size than ε₂ in both, and no such range is 0.05 eV wide. Within that stretch it comes nearest at 5.08 eV, where ε is 0.43 + 6.7i along a, 1.4 + 6.5i along b and −1.2 + 6.2i along c.", "The remaining notes are on the crystal's structure and ground state.", "The crystal lies 66 meV per atom above another structure of this formula, one from the Materials Project in space group Imma."]}, "run_times": {"this_property": ["r²SCAN single point with independent-particle optics (6 atoms, 432 k-points, 216-point k-mesh for the optics, 114 bands, k·p interpolation between the k-points): 1.9 min on 4 vCPUs (Intel Xeon)."]}}